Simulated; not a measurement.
{"series": "A molecule breaks one of a surface atom's bonds (the etchant: Cl₂; the proton's relay: none; the surface: Si(100)-(2×1), with one H on each dimer atom; the site: 1; the bond: to *SiH (a dimer bond); the atom's bonds to the solid: 3)", "what_changes": "the atom's end groups", "about": "These values are gathered from the members' own records, and the series may have further members that aren't given here. A pair of members is compared in the methods that have both. The methods disagree on it if two put it in opposite orders, each by more than any stated margin, and it's otherwise too close to tell if one is within that margin. Signs are counted likewise. A percentage is null where the mean size is within the margin. Agreement between methods doesn't show that they're right.", "quantities": [{"quantity": "the barrier from the lowest earlier minimum on the surface to the saddle, in eV", "methods_and_checks": ["Plane-wave PAW DFT on slabs in the DFT code, with no zero-point terms. A learned potential proposed the structures, r²SCAN+rVV10 converged them, and any other method is a single point on those. Where 17 saddles from the same search were set against experiments, mostly for small molecules on silicon and metals, r²SCAN+rVV10's energy from the gas was off by 0.38 eV on average (70% of their mean size), and too low in 16. Against seven measured activation energies of eliminations from silanes, halodisilanes and germanes in the gas, r²SCAN+rVV10 with zero-point terms was off by 0.18 eV on average (8%), and missed our mark on the changes between like reactions (0.28 eV off, or about 100% of their mean size). On those molecules ωB97M-V (7%) and CCSD(T) (5%) met our marks. The highest step of one atom's removal didn't predict the measured activation energies of eight whole etches of Si and SiO₂, and missed our mark. Three of those, all by halogens or their atoms, had a stage for which no path to a stable product was found, and the other five were off by 0.8 eV on average (about 80%). RPBE has no dispersion term, so can put a state that dispersion binds, as it does a large adsorbed molecule, far too high. The methods' agreement is therefore also counted without it. A value “on a cluster” is a hybrid's on the slab, corrected to the named method on a cluster that is cut from it, and so isn't independent of that hybrid's."], "members": [{"member": "Cl", "note": "Its own record lists a doubt. A search for the etchant's first reaction there has a record of its own. Its path was found by leading the etchant in along one line, and a free one may react elsewhere first. Its molecule's second half binds only later, and may well land elsewhere.", "r²SCAN+rVV10": 0.39, "CCSD(T) on a cluster": 0.8, "HSE06-D3(BJ)": 0.58, "rev-vdW-DF2": 0.31, "RPBE": 0.52, "ωB97M-V on a cluster": 0.84}, {"member": "H", "note": "Its own record lists a doubt. A search for the etchant's first reaction there has a record of its own. Its molecule's second half binds only later, and may well land elsewhere.", "r²SCAN+rVV10": 0.35, "CCSD(T) on a cluster": 0.74, "HSE06-D3(BJ)": 0.56, "rev-vdW-DF2": 0.27, "RPBE": 0.39, "ωB97M-V on a cluster": 0.82}], "agreement": {"margin": 0.03, "all methods but CCSD(T) on a cluster and RPBE and ωB97M-V on a cluster": {"on_each_member's_sign": {"agree": 2, "disagree": 0}, "on_each_pair's_order": {"agree": 0, "disagree": 0, "too_close_to_tell": 1}}, "all methods": {"on_each_member's_sign": {"agree": 2, "disagree": 0}, "on_each_pair's_order": {"agree": 0, "disagree": 0, "too_close_to_tell": 1}}, "HSE06-D3(BJ) against r²SCAN+rVV10": {"on_each_member's_sign": {"agree": 2, "disagree": 0}, "on_each_pair's_order": {"agree": 0, "disagree": 0, "too_close_to_tell": 1}, "mean_difference": 0.2, "mean_absolute_difference_as_percent_of_the_mean_size": 54.1, "mean_absolute_difference_in_changes_between_members_as_percent_of_their_mean_size": 50.0}, "rev-vdW-DF2 against r²SCAN+rVV10": {"on_each_member's_sign": {"agree": 2, "disagree": 0}, "on_each_pair's_order": {"agree": 1, "disagree": 0}, "mean_difference": -0.08, "mean_absolute_difference_as_percent_of_the_mean_size": 21.6, "mean_absolute_difference_in_changes_between_members_as_percent_of_their_mean_size": 0.0}, "CCSD(T) on a cluster against r²SCAN+rVV10": {"on_each_member's_sign": {"agree": 2, "disagree": 0}, "on_each_pair's_order": {"agree": 1, "disagree": 0}, "mean_difference": 0.4, "mean_absolute_difference_as_percent_of_the_mean_size": 108.1, "mean_absolute_difference_in_changes_between_members_as_percent_of_their_mean_size": 50.0}, "RPBE against r²SCAN+rVV10": {"on_each_member's_sign": {"agree": 2, "disagree": 0}, "on_each_pair's_order": {"agree": 1, "disagree": 0}, "mean_difference": 0.085, "mean_absolute_difference_as_percent_of_the_mean_size": 23.0, "mean_absolute_difference_in_changes_between_members_as_percent_of_their_mean_size": 225.0}, "ωB97M-V on a cluster against r²SCAN+rVV10": {"on_each_member's_sign": {"agree": 2, "disagree": 0}, "on_each_pair's_order": {"agree": 0, "disagree": 0, "too_close_to_tell": 1}, "mean_difference": 0.46, "mean_absolute_difference_as_percent_of_the_mean_size": 124.3, "mean_absolute_difference_in_changes_between_members_as_percent_of_their_mean_size": 50.0}}}, {"quantity": "the largest rise on the whole way from the reactants to the products, any desorption included, in eV", "methods_and_checks": ["Plane-wave PAW DFT on slabs in the DFT code, with no zero-point terms. A learned potential proposed the structures, r²SCAN+rVV10 converged them, and any other method is a single point on those. Where 17 saddles from the same search were set against experiments, mostly for small molecules on silicon and metals, r²SCAN+rVV10's energy from the gas was off by 0.38 eV on average (70% of their mean size), and too low in 16. Against seven measured activation energies of eliminations from silanes, halodisilanes and germanes in the gas, r²SCAN+rVV10 with zero-point terms was off by 0.18 eV on average (8%), and missed our mark on the changes between like reactions (0.28 eV off, or about 100% of their mean size). On those molecules ωB97M-V (7%) and CCSD(T) (5%) met our marks. The highest step of one atom's removal didn't predict the measured activation energies of eight whole etches of Si and SiO₂, and missed our mark. Three of those, all by halogens or their atoms, had a stage for which no path to a stable product was found, and the other five were off by 0.8 eV on average (about 80%). RPBE has no dispersion term, so can put a state that dispersion binds, as it does a large adsorbed molecule, far too high. The methods' agreement is therefore also counted without it. A value “on a cluster” is a hybrid's on the slab, corrected to the named method on a cluster that is cut from it, and so isn't independent of that hybrid's."], "members": [{"member": "Cl", "note": "Its own record lists a doubt. A search for the etchant's first reaction there has a record of its own. Its path was found by leading the etchant in along one line, and a free one may react elsewhere first. Its molecule's second half binds only later, and may well land elsewhere.", "r²SCAN+rVV10": 0.39, "CCSD(T) on a cluster": 0.8, "HSE06-D3(BJ)": 0.58, "rev-vdW-DF2": 0.31, "RPBE": 0.64, "ωB97M-V on a cluster": 0.84}, {"member": "H", "note": "Its own record lists a doubt. A search for the etchant's first reaction there has a record of its own. Its molecule's second half binds only later, and may well land elsewhere.", "r²SCAN+rVV10": 0.35, "CCSD(T) on a cluster": 0.74, "HSE06-D3(BJ)": 0.56, "rev-vdW-DF2": 0.27, "RPBE": 0.5, "ωB97M-V on a cluster": 0.82}], "agreement": {"margin": 0.03, "all methods but CCSD(T) on a cluster and RPBE and ωB97M-V on a cluster": {"on_each_member's_sign": {"agree": 2, "disagree": 0}, "on_each_pair's_order": {"agree": 0, "disagree": 0, "too_close_to_tell": 1}}, "all methods": {"on_each_member's_sign": {"agree": 2, "disagree": 0}, "on_each_pair's_order": {"agree": 0, "disagree": 0, "too_close_to_tell": 1}}, "HSE06-D3(BJ) against r²SCAN+rVV10": {"on_each_member's_sign": {"agree": 2, "disagree": 0}, "on_each_pair's_order": {"agree": 0, "disagree": 0, "too_close_to_tell": 1}, "mean_difference": 0.2, "mean_absolute_difference_as_percent_of_the_mean_size": 54.1, "mean_absolute_difference_in_changes_between_members_as_percent_of_their_mean_size": 50.0}, "rev-vdW-DF2 against r²SCAN+rVV10": {"on_each_member's_sign": {"agree": 2, "disagree": 0}, "on_each_pair's_order": {"agree": 1, "disagree": 0}, "mean_difference": -0.08, "mean_absolute_difference_as_percent_of_the_mean_size": 21.6, "mean_absolute_difference_in_changes_between_members_as_percent_of_their_mean_size": 0.0}, "CCSD(T) on a cluster against r²SCAN+rVV10": {"on_each_member's_sign": {"agree": 2, "disagree": 0}, "on_each_pair's_order": {"agree": 1, "disagree": 0}, "mean_difference": 0.4, "mean_absolute_difference_as_percent_of_the_mean_size": 108.1, "mean_absolute_difference_in_changes_between_members_as_percent_of_their_mean_size": 50.0}, "RPBE against r²SCAN+rVV10": {"on_each_member's_sign": {"agree": 2, "disagree": 0}, "on_each_pair's_order": {"agree": 1, "disagree": 0}, "mean_difference": 0.2, "mean_absolute_difference_as_percent_of_the_mean_size": 54.1, "mean_absolute_difference_in_changes_between_members_as_percent_of_their_mean_size": 250.0}, "ωB97M-V on a cluster against r²SCAN+rVV10": {"on_each_member's_sign": {"agree": 2, "disagree": 0}, "on_each_pair's_order": {"agree": 0, "disagree": 0, "too_close_to_tell": 1}, "mean_difference": 0.46, "mean_absolute_difference_as_percent_of_the_mean_size": 124.3, "mean_absolute_difference_in_changes_between_members_as_percent_of_their_mean_size": 50.0}}}, {"quantity": "the saddle's energy from the gas, in eV", "methods_and_checks": ["Plane-wave PAW DFT on slabs in the DFT code, with no zero-point terms. A learned potential proposed the structures, r²SCAN+rVV10 converged them, and any other method is a single point on those. Where 17 saddles from the same search were set against experiments, mostly for small molecules on silicon and metals, r²SCAN+rVV10's energy from the gas was off by 0.38 eV on average (70% of their mean size), and too low in 16. Against seven measured activation energies of eliminations from silanes, halodisilanes and germanes in the gas, r²SCAN+rVV10 with zero-point terms was off by 0.18 eV on average (8%), and missed our mark on the changes between like reactions (0.28 eV off, or about 100% of their mean size). On those molecules ωB97M-V (7%) and CCSD(T) (5%) met our marks. The highest step of one atom's removal didn't predict the measured activation energies of eight whole etches of Si and SiO₂, and missed our mark. Three of those, all by halogens or their atoms, had a stage for which no path to a stable product was found, and the other five were off by 0.8 eV on average (about 80%). RPBE has no dispersion term, so can put a state that dispersion binds, as it does a large adsorbed molecule, far too high. The methods' agreement is therefore also counted without it. A value “on a cluster” is a hybrid's on the slab, corrected to the named method on a cluster that is cut from it, and so isn't independent of that hybrid's."], "members": [{"member": "Cl", "note": "Its own record lists a doubt. A search for the etchant's first reaction there has a record of its own. Its path was found by leading the etchant in along one line, and a free one may react elsewhere first. Its molecule's second half binds only later, and may well land elsewhere.", "r²SCAN+rVV10": 0.12, "CCSD(T) on a cluster": 0.51, "HSE06-D3(BJ)": 0.28, "rev-vdW-DF2": 0.03, "RPBE": 0.64, "ωB97M-V on a cluster": 0.56}, {"member": "H", "note": "Its own record lists a doubt. A search for the etchant's first reaction there has a record of its own. Its molecule's second half binds only later, and may well land elsewhere.", "r²SCAN+rVV10": 0.09, "CCSD(T) on a cluster": 0.53, "HSE06-D3(BJ)": 0.27, "rev-vdW-DF2": -0.02, "RPBE": 0.5, "ωB97M-V on a cluster": 0.63}], "agreement": {"margin": 0.03, "all methods but CCSD(T) on a cluster and RPBE and ωB97M-V on a cluster": {"on_each_member's_sign": {"agree": 0, "disagree": 0, "too_close_to_tell": 2}, "on_each_pair's_order": {"agree": 0, "disagree": 0, "too_close_to_tell": 1}}, "all methods": {"on_each_member's_sign": {"agree": 0, "disagree": 0, "too_close_to_tell": 2}, "on_each_pair's_order": {"agree": 0, "disagree": 1}}, "HSE06-D3(BJ) against r²SCAN+rVV10": {"on_each_member's_sign": {"agree": 2, "disagree": 0}, "on_each_pair's_order": {"agree": 0, "disagree": 0, "too_close_to_tell": 1}, "mean_difference": 0.17, "mean_absolute_difference_as_percent_of_the_mean_size": 161.9, "mean_absolute_difference_in_changes_between_members_as_percent_of_their_mean_size": null}, "rev-vdW-DF2 against r²SCAN+rVV10": {"on_each_member's_sign": {"agree": 0, "disagree": 0, "too_close_to_tell": 2}, "on_each_pair's_order": {"agree": 0, "disagree": 0, "too_close_to_tell": 1}, "mean_difference": -0.1, "mean_absolute_difference_as_percent_of_the_mean_size": 95.2, "mean_absolute_difference_in_changes_between_members_as_percent_of_their_mean_size": null}, "CCSD(T) on a cluster against r²SCAN+rVV10": {"on_each_member's_sign": {"agree": 2, "disagree": 0}, "on_each_pair's_order": {"agree": 0, "disagree": 0, "too_close_to_tell": 1}, "mean_difference": 0.415, "mean_absolute_difference_as_percent_of_the_mean_size": 395.2, "mean_absolute_difference_in_changes_between_members_as_percent_of_their_mean_size": null}, "RPBE against r²SCAN+rVV10": {"on_each_member's_sign": {"agree": 2, "disagree": 0}, "on_each_pair's_order": {"agree": 0, "disagree": 0, "too_close_to_tell": 1}, "mean_difference": 0.465, "mean_absolute_difference_as_percent_of_the_mean_size": 442.9, "mean_absolute_difference_in_changes_between_members_as_percent_of_their_mean_size": null}, "ωB97M-V on a cluster against r²SCAN+rVV10": {"on_each_member's_sign": {"agree": 2, "disagree": 0}, "on_each_pair's_order": {"agree": 0, "disagree": 0, "too_close_to_tell": 1}, "mean_difference": 0.49, "mean_absolute_difference_as_percent_of_the_mean_size": 466.7, "mean_absolute_difference_in_changes_between_members_as_percent_of_their_mean_size": null}}}, {"quantity": "the adsorption energy, in eV", "methods_and_checks": ["Plane-wave PAW DFT on slabs in the DFT code, with no zero-point terms. A learned potential proposed the structures, r²SCAN+rVV10 converged them, and any other method is a single point on those. Where 17 saddles from the same search were set against experiments, mostly for small molecules on silicon and metals, r²SCAN+rVV10's energy from the gas was off by 0.38 eV on average (70% of their mean size), and too low in 16. Against seven measured activation energies of eliminations from silanes, halodisilanes and germanes in the gas, r²SCAN+rVV10 with zero-point terms was off by 0.18 eV on average (8%), and missed our mark on the changes between like reactions (0.28 eV off, or about 100% of their mean size). On those molecules ωB97M-V (7%) and CCSD(T) (5%) met our marks. The highest step of one atom's removal didn't predict the measured activation energies of eight whole etches of Si and SiO₂, and missed our mark. Three of those, all by halogens or their atoms, had a stage for which no path to a stable product was found, and the other five were off by 0.8 eV on average (about 80%). RPBE has no dispersion term, so can put a state that dispersion binds, as it does a large adsorbed molecule, far too high. The methods' agreement is therefore also counted without it. A value “on a cluster” is a hybrid's on the slab, corrected to the named method on a cluster that is cut from it, and so isn't independent of that hybrid's."], "members": [{"member": "Cl", "note": "Its own record lists a doubt. A search for the etchant's first reaction there has a record of its own.", "r²SCAN+rVV10": -0.26, "CCSD(T) on a cluster": -0.29, "HSE06-D3(BJ)": -0.3, "rev-vdW-DF2": -0.29, "RPBE": 0.12, "ωB97M-V on a cluster": -0.28}, {"member": "H", "note": "Its own record lists a doubt. A search for the etchant's first reaction there has a record of its own.", "r²SCAN+rVV10": -0.26, "CCSD(T) on a cluster": -0.21, "HSE06-D3(BJ)": -0.29, "rev-vdW-DF2": -0.29, "RPBE": 0.11, "ωB97M-V on a cluster": -0.19}], "agreement": {"margin": 0.03, "all methods but CCSD(T) on a cluster and RPBE and ωB97M-V on a cluster": {"on_each_member's_sign": {"agree": 2, "disagree": 0}, "on_each_pair's_order": {"agree": 0, "disagree": 0, "too_close_to_tell": 1}}, "all methods": {"on_each_member's_sign": {"agree": 0, "disagree": 2}, "on_each_pair's_order": {"agree": 0, "disagree": 0, "too_close_to_tell": 1}}, "HSE06-D3(BJ) against r²SCAN+rVV10": {"on_each_member's_sign": {"agree": 2, "disagree": 0}, "on_each_pair's_order": {"agree": 0, "disagree": 0, "too_close_to_tell": 1}, "mean_difference": -0.035, "mean_absolute_difference_as_percent_of_the_mean_size": 13.5, "mean_absolute_difference_in_changes_between_members_as_percent_of_their_mean_size": null}, "rev-vdW-DF2 against r²SCAN+rVV10": {"on_each_member's_sign": {"agree": 2, "disagree": 0}, "on_each_pair's_order": {"agree": 0, "disagree": 0, "too_close_to_tell": 1}, "mean_difference": -0.03, "mean_absolute_difference_as_percent_of_the_mean_size": 11.5, "mean_absolute_difference_in_changes_between_members_as_percent_of_their_mean_size": null}, "CCSD(T) on a cluster against r²SCAN+rVV10": {"on_each_member's_sign": {"agree": 2, "disagree": 0}, "on_each_pair's_order": {"agree": 0, "disagree": 0, "too_close_to_tell": 1}, "mean_difference": 0.01, "mean_absolute_difference_as_percent_of_the_mean_size": 15.4, "mean_absolute_difference_in_changes_between_members_as_percent_of_their_mean_size": null}, "RPBE against r²SCAN+rVV10": {"on_each_member's_sign": {"agree": 0, "disagree": 2}, "on_each_pair's_order": {"agree": 0, "disagree": 0, "too_close_to_tell": 1}, "mean_difference": 0.375, "mean_absolute_difference_as_percent_of_the_mean_size": 144.2, "mean_absolute_difference_in_changes_between_members_as_percent_of_their_mean_size": null}, "ωB97M-V on a cluster against r²SCAN+rVV10": {"on_each_member's_sign": {"agree": 2, "disagree": 0}, "on_each_pair's_order": {"agree": 0, "disagree": 0, "too_close_to_tell": 1}, "mean_difference": 0.025, "mean_absolute_difference_as_percent_of_the_mean_size": 17.3, "mean_absolute_difference_in_changes_between_members_as_percent_of_their_mean_size": null}}}, {"quantity": "the reaction energy, in eV", "methods_and_checks": ["Plane-wave PAW DFT on slabs in the DFT code, with no zero-point terms. A learned potential proposed the structures, r²SCAN+rVV10 converged them, and any other method is a single point on those. Where 17 saddles from the same search were set against experiments, mostly for small molecules on silicon and metals, r²SCAN+rVV10's energy from the gas was off by 0.38 eV on average (70% of their mean size), and too low in 16. Against seven measured activation energies of eliminations from silanes, halodisilanes and germanes in the gas, r²SCAN+rVV10 with zero-point terms was off by 0.18 eV on average (8%), and missed our mark on the changes between like reactions (0.28 eV off, or about 100% of their mean size). On those molecules ωB97M-V (7%) and CCSD(T) (5%) met our marks. The highest step of one atom's removal didn't predict the measured activation energies of eight whole etches of Si and SiO₂, and missed our mark. Three of those, all by halogens or their atoms, had a stage for which no path to a stable product was found, and the other five were off by 0.8 eV on average (about 80%). RPBE has no dispersion term, so can put a state that dispersion binds, as it does a large adsorbed molecule, far too high. The methods' agreement is therefore also counted without it. A value “on a cluster” is a hybrid's on the slab, corrected to the named method on a cluster that is cut from it, and so isn't independent of that hybrid's."], "members": [{"member": "Cl", "note": "Its own record lists a doubt. A search for the etchant's first reaction there has a record of its own.", "r²SCAN+rVV10": -3.4, "CCSD(T) on a cluster": -3.46, "HSE06-D3(BJ)": -3.41, "rev-vdW-DF2": -3.13, "RPBE": -2.26, "ωB97M-V on a cluster": -3.55}, {"member": "H", "note": "Its own record lists a doubt. A search for the etchant's first reaction there has a record of its own. It's to the lowest product found. The path's own is -3.49 eV in r²SCAN+rVV10. ", "r²SCAN+rVV10": -3.66, "CCSD(T) on a cluster": -3.69, "HSE06-D3(BJ)": -3.66, "rev-vdW-DF2": -3.39, "RPBE": -2.75, "ωB97M-V on a cluster": -3.77}], "agreement": {"margin": 0.03, "all methods but CCSD(T) on a cluster and RPBE and ωB97M-V on a cluster": {"on_each_member's_sign": {"agree": 2, "disagree": 0}, "on_each_pair's_order": {"agree": 1, "disagree": 0}}, "all methods": {"on_each_member's_sign": {"agree": 2, "disagree": 0}, "on_each_pair's_order": {"agree": 1, "disagree": 0}}, "HSE06-D3(BJ) against r²SCAN+rVV10": {"on_each_member's_sign": {"agree": 2, "disagree": 0}, "on_each_pair's_order": {"agree": 1, "disagree": 0}, "mean_difference": -0.005, "mean_absolute_difference_as_percent_of_the_mean_size": 0.1, "mean_absolute_difference_in_changes_between_members_as_percent_of_their_mean_size": 3.8}, "rev-vdW-DF2 against r²SCAN+rVV10": {"on_each_member's_sign": {"agree": 2, "disagree": 0}, "on_each_pair's_order": {"agree": 1, "disagree": 0}, "mean_difference": 0.27, "mean_absolute_difference_as_percent_of_the_mean_size": 7.6, "mean_absolute_difference_in_changes_between_members_as_percent_of_their_mean_size": 0.0}, "CCSD(T) on a cluster against r²SCAN+rVV10": {"on_each_member's_sign": {"agree": 2, "disagree": 0}, "on_each_pair's_order": {"agree": 1, "disagree": 0}, "mean_difference": -0.045, "mean_absolute_difference_as_percent_of_the_mean_size": 1.3, "mean_absolute_difference_in_changes_between_members_as_percent_of_their_mean_size": 11.5}, "RPBE against r²SCAN+rVV10": {"on_each_member's_sign": {"agree": 2, "disagree": 0}, "on_each_pair's_order": {"agree": 1, "disagree": 0}, "mean_difference": 1.03, "mean_absolute_difference_as_percent_of_the_mean_size": 29.0, "mean_absolute_difference_in_changes_between_members_as_percent_of_their_mean_size": 88.5}, "ωB97M-V on a cluster against r²SCAN+rVV10": {"on_each_member's_sign": {"agree": 2, "disagree": 0}, "on_each_pair's_order": {"agree": 1, "disagree": 0}, "mean_difference": -0.13, "mean_absolute_difference_as_percent_of_the_mean_size": 3.7, "mean_absolute_difference_in_changes_between_members_as_percent_of_their_mean_size": 15.4}}}]}